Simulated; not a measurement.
{"formula": "LiScIn4S8", "space_group": "R3m", "property": "orbital make-up of the electronic states", "method": {"name": "r²SCAN, with Löwdin's projections of the states", "program": "our DFT code", "known_error": "In our tests on 61 crystals, our DFT code and VASP agreed within 0.05 eV on a centre and 1 point on a share nine times in ten, but another choice of orbitals often changes a share by 10 to 60% of itself, and typically moves a centre by 0.1 eV, or by 0.3 for an early metal's d and 0.7 for a metal's p."}, "notes": ["Our DFT code projects the states on free atoms' orbitals, made orthogonal by Löwdin's method, and our own script averages over energy, so counts and shares are approximate.", "A shell's centre is the mean energy of the middle 80% of its filled states, over all its element's atoms, and its marks are the means around their 10% and 90% points. Its count includes its share of the bonds, so a formally empty shell has one too.", "Energies are from the valence-band top, and states are counted down to −17 eV. A shell may have gaps between its marks, so its centre is a mean and needn't be a level. Weight in a distant band can pull a mark far out, and the centre too.", "The shares of the highest filled and the lowest empty state are means over any states that are degenerate with them. Those within 0.3 eV can differ, since a flatter band nearby can outweigh that state.", "The rest of the states lies in shells that aren't named, such as most elements' outer s, or in no orbital, as between the atoms. Most metals' empty p shells aren't projected on, so their neighbours' counts and shares take in part of that weight.", "The d shell of Sc is wide enough to take in part of the neighbours' states, so its weight in the filled states can be too high.", "These states are calculated without spin–orbit coupling, which would split In 5p.", "The remaining notes are on the crystal's structure and ground state.", "The gap in r²SCAN is typically 20 to 30% too narrow, by our tests."], "structure": {"cell": {"a": 7.642, "c": 18.596}, "sites": [["Li", "3a", 0, 0, 0], ["Sc", "3a", 0, 0, 0.3671], ["In", "3a", 0, 0, 0.7525], ["In", "9b", 0.1587, 0.8413, 0.2116], ["S", "3a", 0, 0, 0.1318], ["S", "3a", 0, 0, 0.6167], ["S", "9b", 0.1537, 0.8463, 0.4604], ["S", "9b", 0.1738, 0.8262, 0.9588]], "relaxed_in": "r²SCAN", "starting_structure": "a calculated one from the Alexandria database"}, "values": {"filled_shells": {"Sc 3d": {"electrons_per_atom": 1.5, "centre_eV": null, "lower_mark_eV": null, "upper_mark_eV": -0.7}, "In 5s": {"electrons_per_atom": 0.9, "centre_eV": -5.76, "lower_mark_eV": -12.3, "upper_mark_eV": -3.5}, "In 5p": {"electrons_per_atom": 1.5, "centre_eV": null, "lower_mark_eV": null, "upper_mark_eV": -1.4}, "S 3p": {"electrons_per_atom": 4.7, "centre_eV": -1.82, "lower_mark_eV": -4.3, "upper_mark_eV": -0.3}}, "shares_within_0.3_eV_of_the_valence_band_top_percent": {"S 3p": 95, "Sc 3d": 1, "In 5p": 1, "the rest": 2}, "shares_within_0.3_eV_of_the_conduction_band_bottom_percent": {"In 5s": 47, "S 3p": 18, "In 5p": 9, "Sc 3d": 2, "the rest": 24}, "shares_of_the_highest_filled_state_percent": {"S 3p": 98, "the rest": 2}, "shares_of_the_lowest_empty_state_percent": {"In 5s": 51, "S 3p": 12, "In 5p": 9, "Sc 3d": 1, "the rest": 27}}, "ground_state": {"method": "r²SCAN", "program": "our DFT code", "energy_above_hull_meV_per_atom": 12, "magnetic_order": "none"}, "notes_on_the_results": {"notes": ["Part of Sc 3d lies far down, among the s bands, which pull its lower mark down to −9.1 eV, and can pull its centre too, which comes out at −2.39 eV, so neither is given as a value.", "Part of In 5p lies far down, among the s bands, which pull its lower mark down to −12.3 eV, and can pull its centre too, which comes out at −5.58 eV, so neither is given as a value."]}, "run_times": {"this_property": ["Our DFT code, r²SCAN single point with density of states (14 atoms, 4×4×4 k-mesh, 9×9×9 k-mesh for the density of states): 45 s on 16 vCPUs (Intel Xeon)."]}}